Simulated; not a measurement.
{"formula": "Ti4PS5", "space_group": "C2/m", "property": "plasma frequency and Fermi velocity", "method": {"name": "r²SCAN", "program": "The DFT code and BoltzTraP2 26.3.1", "known_error": "In our tests on 28 metals, its plasma frequencies missed the measured ones by 13% in the median and were mostly too high, most of all in the magnets Fe and FeSn, at 1.7 and 2.6 times the measured."}, "notes": ["BoltzTraP2 interpolated the bands from 2646 irreducible k-points. The sums over the Fermi surface are at 300 K, without spin–orbit coupling. The plasma frequency is Drude's, unscreened. All electrons are taken to have one mean free path λ, which isn't calculated. Correlations that make electrons heavier are left out."], "values": {"plasma_frequency_eV": 3.12, "rms_fermi_velocity_1e5_m_per_s": 3.55, "resistivity_times_mean_free_path_1e-16_ohm_m2": 19.0, "lowest_plasma_frequency_eV": 1.83, "highest_plasma_frequency_eV": 4.13, "resistivity_times_mean_free_path_along_best_axis_1e-16_ohm_m2": 11.5, "resistivity_times_mean_free_path_along_worst_axis_1e-16_ohm_m2": 46.4}, "structure": {"cell": {"a": 15.041, "b": 3.459, "c": 7.009, "beta": 101.7}, "sites": [["Ti", "4i", 0.1676, 0, 0.0812], ["Ti", "4i", 0.498, 0, 0.7541], ["P", "2a", 0, 0, 0], ["S", "2c", 0, 0, 0.5], ["S", "4i", 0.3317, 0, 0.1721], ["S", "4i", 0.3358, 0, 0.6791]], "relaxed_in": "r²SCAN", "starting_structure": "a calculated one from the Alexandria database"}, "ground_state": {"method": "r²SCAN", "program": "dft", "energy_above_hull_meV_per_atom": 69, "magnetic_order": "none"}, "notes_on_the_results": {"notes": ["The plasma frequency is 4.13 eV at 4° from a, 2.96 along b and 1.83 at 4° from the normal to the ab plane, with a root mean square of 3.12. On their own k-mesh, these sums have 0.53 states per eV and atom at the Fermi level.", "The resistivity times λ is 11.5 × 10⁻¹⁶ Ω m² at 4° from a, 20.3 along b and 46.4 at 4° from the normal to the ab plane, with a harmonic mean of 19.0."]}, "run_times": {"this_property": ["r²SCAN single point with band energies, 8 runs (10 atoms, 288 k-points): from 6 s (bands at 128 k-points) to 54 s (bands at 1,323 k-points) on 16 vCPUs, summing to 2.3 min.", "BoltzTraP2, band interpolation and Boltzmann transport, 4 runs (10 atoms, 6 bands): from 3 s (128 irreducible k-points) to 31 s (2,646 irreducible k-points) on 4 vCPUs (Intel Xeon), summing to 41 s.", "Together these used 39 vCPU-minutes."]}}